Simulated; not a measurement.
{"film": "amorphous In–Zn oxide (In:Zn = 1:2)", "defect": "one added H", "series": "Added H atoms in amorphous In–Zn oxide (In:Zn = 1:2), from site to site", "method": "Plane-wave PAW DFT in our DFT code, at the one k-point (¼, ¼, ¼) and at the film's own fixed lattice. r²SCAN found the structures, with the middle of a smooth cutoff at 330 eV in the searches and then at 540 eV. HSE06, DD-PBE0 and HISS are single points at those structures, at 510 eV. DD-PBE0 has 1/ε∞ = 0.249 of exact exchange, by the film's calculated ε∞, and HISS is a double range-separated hybrid. An even number of electrons was relaxed without spin, and then tested for a lower magnetic state in r²SCAN, but in the hybrids only at saddles with a narrow gap. \"HSE06, relaxed\" is no single point, but has each structure converged again in HSE06. At each charge DFT relaxed starting structures about the site, and for a full shell that stayed there a learned potential proposed more. The lowest form at the site was taken, which needn't be the lowest in the cell. Where hops were searched, it then settled, step by step, into any lower minimum that it reaches with its electrons kept, either over less than 0.2 eV or, if that minimum is no hop away, by a way no higher than its lowest hop. Values are for the settled form unless they say otherwise. H was searched throughout one sphere, of radius 3.5 Å about an O, so its forms lie at different places. At +1 it's a hydroxyl. At −1 it was searched as H⁻ on metal, and separately as a hydroxyl beside two electrons that metals trap within 4.2 Å of the H, and a level takes the lower of those in each method unless it says otherwise. That second search mostly began by drawing two metals together as the O between them made way. It had no learned potential, hops or settling, so how fast its form arises is unknown, and charge 0 wasn't started from it. A hop moves an O or H by over 1.5 Å to another site, or changes what an H is bonded to. It keeps any trapped electrons at every minimum and saddle on its way, and in r²SCAN has a barrier back of at least 0.15 eV. Its barrier is r²SCAN's highest saddle over the start, with no zero-point energy or correction for images. Where it has several, those within 0.1 eV of that one were tested too, and some lower ones, as where its prefactor is large. Its rate adds the waiting time over any of them that lengthens the wait by a quarter or more in some method. An untested one may still be the slowest. A rate is along that one way, and counts no time in any minimum but the start. A hop's end may fall further. A single hop may be undone, so these aren't the activation energies of diffusion. Climbing-image nudged elastic bands (NEBs) ran towards the likeliest neighbouring minima. A saddle was sought at each hump, and any that converged was relaxed down both sides, until saddles, or NEBs with no hump, joined the two ends, or a few rounds had run. The lowest hops found are given, with each sort of end in turn. Rates are from harmonic transition-state theory with quantum modes and no thermal expansion, times Skodje and Truhlar's tunnelling factor for a parabolic barrier. A prefactor is one saddle's rate divided by exp(−barrier/kT), so it includes the zero-point energy, which the barrier leaves out. Every method's rate has r²SCAN's prefactor, in which any other mode within 15 cm⁻¹ of zero counts as 15. The modes are the whole cell's, at the lower cutoff. Structures and charges are r²SCAN's. In, Ga and Zn count as bonded to O within 2.65, 2.35 and 2.5 Å, and to H within 2.45, 2.2 and 2.25. A bond to O is broken or made if it passes that by 0.15 Å on both sides. Coordinates are in Å from the O, the vacant site, the H or the middle of two H.", "film's_making": "The film is modelled by 7 cubic, periodic and stoichiometric cells of 156 atoms, with no surface and no hydrogen of their own. A learned potential cooled each from a melt, at 10 K/ps from 1,900 to 700 K, at no pressure. 1 more of this film's cells was dropped for beginning to crystallise. r²SCAN relaxed the cells to zero pressure, though a cube keeps a shear stress of about 1 GPa, and aged them: it put a vacancy (neutral, and +2) or a proton at each O, or a hydride beside each metal atom, relaxed, undid that and relaxed again, and kept any form that was over 0.04 eV lower with no O–O or metal–metal bond. A wider search can still find lower ones. A sputtered or ALD film isn't made so, and its structure may differ.", "known_errors": "At 34 sites r²SCAN's search was repeated with twice the effort and another seed. Of their 50 lowest barriers, 37 stayed within 0.05 eV. The rest moved by a median of 24%, and three several-fold, mostly as the defect began in another form. At the full cutoff and with opposite finite differences, 12 hops' r²SCAN prefactors moved by 0.08 of a decade (root mean square; 20%), but the harmonic approximation itself wasn't tested. Converged again in cells eight times as large, in r²SCAN at the lower cutoff, 61 barriers moved by 0.10 eV (root mean square; 12% of their mean), and most where the defect rearranges the film widely. Nine more had saddles whose filled level lay over r²SCAN's conduction edge or within 0.3 eV of it, and at least four of those ionised. Even with their electrons kept at the defect, the nine fell by 25% on average (17% in HSE06 at those structures), and two by over 75%. At the same structures, 31 r²SCAN barriers differed in VASP by 0.05 eV (root mean square; 6%). Against the RPA at the same structures, 36 barriers of defects with H were on average 12% lower in r²SCAN, and 7 to 8% in HSE06 and DD-PBE0, while HISS's scattered by 12%. For 24 of bare vacancies, the root mean square difference was 5% in HSE06 and DD-PBE0, 10% in r²SCAN and 14% in HISS. ", "lab_check": "We found no measurement of single hops in a film, or of H⁻'s, so only H⁺'s long-range diffusion was tested. For H⁺ in crystalline In₂O₃, HSE06's diffusivity at 450 °C was 6 times the measured one, within our bar of 30 times, but its activation energy was 44% (0.21 eV) too high, which misses our bar of 25%. In amorphous InGaZnO₄, HSE06's diffusivity (a geometric mean of eight cells) was off from four measured ones by a factor of 12 (from the logarithms' root mean square), within the bar of 30, being about 12 times too low at 100 °C and 19 times too high at 400. Its activation energy was 54% (0.44 eV) over the slope through those four, which misses the bar of 25%, and the other methods' were 46 to 68% over. The search was widened after the first comparison, in which HSE06 had a factor of 14 and 61%. The four are from one study, by way of a later paper's figure, of films rich in H whose ratio we took to be 1:1:1, and don't lie on one line: deuterium's slope up to 200 °C is 0.89 eV, and H's from 300 °C is 1.29. In crystalline ZnO, where we set no bar as measured slopes disagree, HSE06's diffusivity at 300 °C was about 85 times two measured ones, which traps may lower. Models of films' anneals and transistors' drift that were built on like calculations have missed their tests against measurements.", "cell": {"atoms": "In24 Zn48 O84", "side_Å": 12.46, "film's_density_g/cm³": 6.17}, "site": "cell 1, site 143, an O that was chosen at random, apart from its cell's others", "charges": [{"charge": "+1", "start": {"hydrogen_is": "a hydroxyl", "hydrogen": [{"nearest_O_Å": 0.98, "next_O_Å": 1.8, "between_those_O_Å": 2.72, "nearest_O's_metals": "In at 2.09 Å (5 O), In at 2.17 Å (6 O)", "Bader_charge_e": 0.61}]}, "search": "13 relaxations at neighbouring places, 20 NEBs and 25 saddles", "hops": [{"hop": "the proton moves to another O", "saddles_on_the_way": 1, "H_moves_Å": [2.98], "film's_change": {"furthest_move": "O by 0.44 Å", "bonds_made": "1 Zn–O"}, "saddle": {"its_unstable_mode_moves_most": "H", "hydrogen": [{"nearest_O_Å": 0.971, "next_O_Å": 2.04, "between_those_O_Å": 3.0, "nearest_O's_metals": "Zn at 1.99 Å (5 O), In at 2.10 Å (5 O)", "Bader_charge_e": 0.59}], "atoms_within_3.5_Å_of_the_moving_H_xyz": "H 0.00 0.00 0.00; O 0.30 -0.69 -0.62; O -0.80 1.66 0.88; Zn -0.29 1.99 -1.03; Zn 0.28 -2.53 0.13; In 0.28 -0.76 -2.71; Zn -2.75 0.85 0.40; O 1.65 2.30 -0.75; O -1.76 -2.45 0.56; O -0.50 1.31 -2.95; Zn 3.07 1.28 0.12; O 0.38 -2.47 2.21; O 2.99 -0.07 1.57; Zn -2.72 -1.78 -0.93; In -1.54 -1.62 2.54; Zn 0.26 2.29 2.48; O -1.91 -1.06 -2.63", "imaginary_wavenumber_cm⁻¹": 104}, "end": {"hydrogen_is": "a hydroxyl", "hydrogen": [{"nearest_O_Å": 0.976, "next_O_Å": 1.95, "between_those_O_Å": 2.73, "nearest_O's_metals": "Zn at 1.94 Å (3 O), Zn at 2.15 Å (5 O), In at 2.18 Å (5 O)", "Bader_charge_e": 0.57}]}, "end_over_the_start_eV": {"r²SCAN": 0.81, "HSE06": 0.85, "DD-PBE0": 0.85, "HISS": 0.94, "HSE06, relaxed": 0.85}, "barrier_eV": {"r²SCAN": 1.13, "HSE06": 1.22, "DD-PBE0": 1.23, "HISS": 1.39, "HSE06, relaxed": 1.23}, "barrier's_range_across_methods": {"eV": 0.26, "percent_of_their_mean": 21}, "zero-point_change_eV": -0.08, "rates": {"100 °C": {"prefactor_THz": 57.0, "log10_of_the_rate_per_second": {"r²SCAN": -1.5, "HSE06": -2.8, "DD-PBE0": -2.8, "HISS": -5.1, "HSE06, relaxed": -2.9}, "range_in_decades": 3.6, "H's_rate_over_D's": 1.1}, "250 °C": {"prefactor_THz": 43.0, "log10_of_the_rate_per_second": {"r²SCAN": 2.8, "HSE06": 1.8, "DD-PBE0": 1.8, "HISS": 0.2, "HSE06, relaxed": 1.8}, "range_in_decades": 2.6, "H's_rate_over_D's": 1.1}, "400 °C": {"prefactor_THz": 39.0, "log10_of_the_rate_per_second": {"r²SCAN": 5.1, "HSE06": 4.4, "DD-PBE0": 4.4, "HISS": 3.2, "HSE06, relaxed": 4.4}, "range_in_decades": 2.0, "H's_rate_over_D's": 1.1}}}, {"hop": "the proton moves to another O", "saddles_on_the_way": 2, "H_moves_Å": [2.87], "film's_change": {"furthest_move": "O by 0.47 Å", "bonds_broken": "1 Zn–O", "bonds_made": "1 Zn–O"}, "saddle": {"its_unstable_mode_moves_most": "H", "hydrogen": [{"nearest_O_Å": 1.205, "next_O_Å": 1.27, "between_those_O_Å": 2.43, "nearest_O's_metals": "In at 2.10 Å (5 O), In at 2.16 Å (6 O), Zn at 2.17 Å (5 O)", "Bader_charge_e": 0.58}], "atoms_within_3.5_Å_of_the_moving_H_xyz": "H 0.00 0.00 0.00; O 0.10 0.76 -0.93; O -0.20 -1.09 0.61; In 0.17 -1.26 -1.69; O 1.76 0.92 1.20; Zn -0.16 1.89 1.38; O -1.90 1.13 1.10; Zn -2.05 0.97 -1.00; Zn -1.96 -0.84 1.42; In 1.72 -1.31 1.46; O 2.14 -1.38 -0.79; In 1.84 1.91 -0.72; O -1.93 -0.71 -2.07", "imaginary_wavenumber_cm⁻¹": 1048}, "end": {"hydrogen_is": "a hydroxyl", "hydrogen": [{"nearest_O_Å": 0.98, "next_O_Å": 1.97, "between_those_O_Å": 2.81, "nearest_O's_metals": "Zn at 2.02 Å (4 O), In at 2.17 Å (6 O), In at 2.45 Å (6 O)", "Bader_charge_e": 0.57}]}, "end_over_the_start_eV": {"r²SCAN": 0.85, "HSE06": 0.81, "DD-PBE0": 0.81, "HISS": 0.79, "HSE06, relaxed": 0.81}, "barrier_eV": {"r²SCAN": 1.17, "HSE06": 1.14, "DD-PBE0": 1.14, "HISS": 1.15, "HSE06, relaxed": 1.14}, "barrier's_range_across_methods": {"eV": 0.03, "percent_of_their_mean": 3}, "zero-point_change_eV": -0.08, "rates": {"100 °C": {"prefactor_THz": 210.0, "log10_of_the_rate_per_second": {"r²SCAN": -1.5, "HSE06": -1.0, "DD-PBE0": -1.1, "HISS": -1.2, "HSE06, relaxed": -1.0}, "range_in_decades": 0.5, "H's_rate_over_D's": 4.7}, "250 °C": {"prefactor_THz": 69.0, "log10_of_the_rate_per_second": {"r²SCAN": 2.6, "HSE06": 2.9, "DD-PBE0": 2.8, "HISS": 2.8, "HSE06, relaxed": 2.9}, "range_in_decades": 0.3, "H's_rate_over_D's": 2.9}, "400 °C": {"prefactor_THz": 40.0, "log10_of_the_rate_per_second": {"r²SCAN": 4.8, "HSE06": 5.1, "DD-PBE0": 5.1, "HISS": 5.0, "HSE06, relaxed": 5.1}, "range_in_decades": 0.3, "H's_rate_over_D's": 2.3}}}, {"hop": "the proton moves to another O", "saddles_on_the_way": 1, "H_moves_Å": [2.27], "film's_change": {"furthest_move": "Zn by 0.42 Å", "bonds_made": "1 Zn–O"}, "saddle": {"its_unstable_mode_moves_most": "H", "hydrogen": [{"nearest_O_Å": 1.206, "next_O_Å": 1.26, "between_those_O_Å": 2.38, "nearest_O's_metals": "Zn at 2.00 Å (5 O), Zn at 2.03 Å (4 O), In at 2.30 Å (6 O), In at 2.52 Å (6 O)", "Bader_charge_e": 0.6}], "atoms_within_3.5_Å_of_the_moving_H_xyz": "H 0.00 0.00 0.00; O -1.00 -0.68 0.00; O 1.02 0.45 0.60; Zn -1.33 0.88 1.23; In 1.20 -1.62 0.79; O -1.04 2.53 0.31; Zn -1.87 -0.96 -1.81; O -0.94 0.51 -2.59; O 1.65 -1.72 -1.57; In -1.07 2.47 -1.74; Zn 0.67 -0.80 -3.03; In 2.62 1.61 1.27; In -2.02 -2.68 0.46; O 0.33 -3.43 0.33; O -0.99 0.86 3.21", "imaginary_wavenumber_cm⁻¹": 1203}, "end": {"hydrogen_is": "a hydroxyl", "hydrogen": [{"nearest_O_Å": 0.973, "next_O_Å": 2.21, "between_those_O_Å": 2.77, "nearest_O's_metals": "Zn at 2.07 Å (5 O), Zn at 2.12 Å (4 O), In at 2.25 Å (6 O)", "Bader_charge_e": 0.58}]}, "end_over_the_start_eV": {"r²SCAN": 0.9, "HSE06": 0.93, "DD-PBE0": 0.94, "HISS": 1.0, "HSE06, relaxed": 0.94}, "barrier_eV": {"r²SCAN": 1.37, "HSE06": 1.4, "DD-PBE0": 1.4, "HISS": 1.49, "HSE06, relaxed": 1.4}, "barrier's_range_across_methods": {"eV": 0.12, "percent_of_their_mean": 9}, "zero-point_change_eV": -0.13, "rates": {"100 °C": {"prefactor_THz": 1600.0, "log10_of_the_rate_per_second": {"r²SCAN": -3.2, "HSE06": -3.6, "DD-PBE0": -3.7, "HISS": -4.9, "HSE06, relaxed": -3.6}, "range_in_decades": 1.6, "H's_rate_over_D's": 6.5}, "250 °C": {"prefactor_THz": 340.0, "log10_of_the_rate_per_second": {"r²SCAN": 1.4, "HSE06": 1.1, "DD-PBE0": 1.0, "HISS": 0.2, "HSE06, relaxed": 1.1}, "range_in_decades": 1.2, "H's_rate_over_D's": 3.4}, "400 °C": {"prefactor_THz": 170.0, "log10_of_the_rate_per_second": {"r²SCAN": 4.0, "HSE06": 3.8, "DD-PBE0": 3.7, "HISS": 3.1, "HSE06, relaxed": 3.8}, "range_in_decades": 0.9, "H's_rate_over_D's": 2.6}}}]}, {"charge": "−1", "start": {"hydrogen_is": "H on metal", "hydrogen": [{"nearest_O_Å": 2.393, "its_metals": "Zn at 1.60 Å (3 O), In at 1.96 Å (5 O)", "Bader_charge_e": -0.44}]}, "search": "22 relaxations at neighbouring places, 13 NEBs and 15 saddles", "ionising": "It can give electrons to the conduction band, as it becomes a hydroxyl. In r²SCAN the lowest such way found has its top 1.07 eV over the start. That is only an upper bound, and has no rate, since the band lies well over its true edge at this k-point.", "hops": [{"hop": "H moves among the metals", "saddles_on_the_way": 1, "H_moves_Å": [3.14], "film's_change": {"furthest_move": "O by 0.95 Å", "move_over_0.5_Å": "1 O and 1 Zn", "bonds_broken": "2 Zn–O", "bonds_made": "1 In–O"}, "saddle": {"its_unstable_mode_moves_most": "H", "hydrogen": [{"nearest_O_Å": 2.396, "its_metals": "Zn at 1.64 Å (3 O)", "Bader_charge_e": -0.43}], "atoms_within_3.5_Å_of_the_moving_H_xyz": "H 0.00 0.00 0.00; Zn 0.49 0.07 1.56; O -1.30 -0.55 -1.93; O 1.34 1.79 0.96; In -1.54 -1.93 0.06; In 0.75 -1.05 -2.13; O -0.22 -1.79 1.81; Zn 1.09 2.23 -0.96; O -2.58 -0.26 0.71; O 2.37 -1.23 -0.79; Zn 2.80 0.39 0.34; In -2.17 1.82 0.58; O -1.06 2.46 -1.09; O 1.04 1.07 -2.57; O -0.04 -2.86 -1.14; Zn -1.02 1.24 -2.65", "imaginary_wavenumber_cm⁻¹": 117}, "end": {"hydrogen_is": "H on metal", "hydrogen": [{"nearest_O_Å": 2.27, "its_metals": "Zn at 1.61 Å (3 O), Zn at 1.69 Å (3 O)", "Bader_charge_e": -0.4}]}, "end_over_the_start_eV": {"r²SCAN": 0.31, "HSE06": 0.29, "DD-PBE0": 0.29, "HISS": 0.22, "HSE06, relaxed": 0.29}, "barrier_eV": {"r²SCAN": 0.59, "HSE06": 0.65, "DD-PBE0": 0.65, "HISS": 0.77, "HSE06, relaxed": 0.65}, "barrier's_range_across_methods": {"eV": 0.18, "percent_of_their_mean": 27}, "zero-point_change_eV": -0.06, "rates": {"100 °C": {"prefactor_THz": 97.0, "log10_of_the_rate_per_second": {"HSE06": 5.2, "DD-PBE0": 5.2, "HISS": 3.6, "HSE06, relaxed": 5.2}, "range_in_decades": 1.6, "H's_rate_over_D's": 1.4}, "250 °C": {"prefactor_THz": 72.0, "log10_of_the_rate_per_second": {"HSE06": 7.6, "DD-PBE0": 7.6, "HISS": 6.5, "HSE06, relaxed": 7.6}, "range_in_decades": 1.1, "H's_rate_over_D's": 1.3}, "400 °C": {"prefactor_THz": 63.0, "log10_of_the_rate_per_second": {"HSE06": 8.9, "DD-PBE0": 8.9, "HISS": 8.1, "HSE06, relaxed": 9.0}, "range_in_decades": 0.9, "H's_rate_over_D's": 1.2}}, "notes": ["At the saddle, in r²SCAN, the highest filled level lies over the conduction edge or within 0.3 eV of it, so in a larger cell the band may take its electrons."]}, {"hop": "H moves among the metals", "saddles_on_the_way": 1, "H_moves_Å": [3.01], "film's_change": {"furthest_move": "O by 1.72 Å", "move_over_0.5_Å": "4 O", "bonds_broken": "1 In–O and 2 Zn–O", "bonds_made": "3 Zn–O"}, "saddle": {"its_unstable_mode_moves_most": "H", "hydrogen": [{"nearest_O_Å": 2.434, "its_metals": "In at 1.77 Å (3 O), Zn at 1.83 Å (4 O)", "Bader_charge_e": -0.41}], "atoms_within_3.5_Å_of_the_moving_H_xyz": "H 0.00 0.00 0.00; In -0.80 -0.51 -1.50; Zn -0.77 0.40 1.61; O 0.45 2.03 1.27; O 2.44 -0.37 -0.89; O -2.23 -0.92 1.20; Zn 1.89 -1.96 -0.07; In 2.35 1.56 0.09; O -1.31 -2.47 -1.08; O 0.34 0.38 -2.99; O 0.32 -0.22 3.12; O -2.88 -0.32 -1.69; O -2.27 1.76 1.98", "imaginary_wavenumber_cm⁻¹": 60}, "end": {"hydrogen_is": "H on metal", "hydrogen": [{"nearest_O_Å": 2.575, "its_metals": "In at 1.78 Å (4 O), Zn at 2.13 Å (4 O)", "Bader_charge_e": -0.42}]}, "end_over_the_start_eV": {"r²SCAN": 0.73, "HSE06": 0.78, "DD-PBE0": 0.77, "HISS": 0.88, "HSE06, relaxed": 0.77}, "barrier_eV": {"r²SCAN": 1.07, "HSE06": 1.13, "DD-PBE0": 1.13, "HISS": 1.25, "HSE06, relaxed": 1.12}, "barrier's_range_across_methods": {"eV": 0.17, "percent_of_their_mean": 15}, "zero-point_change_eV": -0.05, "rates": {"100 °C": {"prefactor_THz": 27.0, "log10_of_the_rate_per_second": {"r²SCAN": -1.1, "HSE06": -1.8, "DD-PBE0": -1.8, "HISS": -3.4, "HSE06, relaxed": -1.7}, "range_in_decades": 2.3, "H's_rate_over_D's": 1.2}, "250 °C": {"prefactor_THz": 22.0, "log10_of_the_rate_per_second": {"r²SCAN": 3.0, "HSE06": 2.5, "DD-PBE0": 2.5, "HISS": 1.3, "HSE06, relaxed": 2.6}, "range_in_decades": 1.7, "H's_rate_over_D's": 1.1}, "400 °C": {"prefactor_THz": 20.0, "log10_of_the_rate_per_second": {"r²SCAN": 5.3, "HSE06": 4.9, "DD-PBE0": 4.9, "HISS": 4.0, "HSE06, relaxed": 4.9}, "range_in_decades": 1.3, "H's_rate_over_D's": 1.1}}}]}], "note_on_the_runs": "A run of rough relaxations has up to four, with the time of all and the steps of the longest.", "run_times": ["rough r²SCAN relaxations of a search, in our DFT code, 10 runs (157 atoms): 62 to 275 s each on 8 vCPUs (AMD EPYC).", "rough r²SCAN bands, with their saddles and descents, in our DFT code, 33 runs (157 atoms): 82 to 1,607 s each on 8 vCPUs (AMD EPYC).", "r²SCAN saddle search and single point, in our DFT code, 6 runs (157 atoms): 161 to 270 s each on 8 vCPUs (AMD EPYC).", "single points in HSE06, DD-PBE0, HISS, with the search for lower states, in our DFT code, 2 runs (157 atoms): 37 s each on one H100.", "HSE06 saddle search and single point, in our DFT code, 5 runs (157 atoms): 23 to 56 s each on one H200.", "r²SCAN relaxation and single point, in our DFT code, 5 runs (157 atoms): 120 to 198 s each on 8 vCPUs (AMD EPYC).", "HSE06 relaxation and single point, in our DFT code, 5 runs (157 atoms): 18 s each on one H200.", "the whole cell's rough r²SCAN force constants, by finite differences, in our DFT code, 7 runs (157 atoms): 135 to 154 s each on one H200.", "single points in HSE06, DD-PBE0, HISS, with the search for lower states, in our DFT code, 8 runs (157 atoms): 34 to 69 s each on one H200."]}